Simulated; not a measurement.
{"formula": "CuF", "space_group": "F-43m", "property": "relaxed structure and ground state", "method": {"name": "SCAN", "program": "VASP 6.6.1", "in_general": "The crystal is relaxed with density functional theory in VASP, a plane-wave PAW code, using SCAN, a meta-GGA functional, with spin. DFT starts from a learned potential's guess (PET-MAD or PET-OMat) where that lies near the starting structure, and from the starting structure too where the guess goes far. A few collinear magnetic orders are tried wherever a moment survives, and the relaxation keeps the starting symmetry unless such an order lowers it. All this is at 0 K, for perfectly ordered crystals, without zero-point energy, spin–orbit coupling, a Hubbard U or long-range dispersion forces. VASP gives the energies, forces and stresses, and our own optimiser moves the atoms and the cell, with the stress corrected for the finite cutoff.", "caveats": ["The ground state's runs didn't search the filling of the open d or f shell, so a state of lower energy, perhaps with a gap, may have been missed.", "This zinc-blende CuF rests on an early report, and its existence is doubted."]}, "caution": "Some of these results are doubtful; see the notes after them.", "structure": {"cell": {"a": 4.771}, "sites": [["Cu", "4a", 0, 0, 0], ["F", "4c", 0.25, 0.25, 0.25]], "relaxed_in": "SCAN", "starting_structure": "a calculated one from the Materials Project", "before_relaxation": {"space_group": "F-43m", "cell": {"a": 4.847}, "sites": [["Cu", "4a", 0, 0, 0], ["F", "4c", 0.25, 0.25, 0.25]]}}, "values": {"volume_Å3_per_atom": 13.57, "density_g_per_cm3": 5.05, "formation_energy_eV_per_atom": -0.918, "band_gap_eV": 0.0, "magnetic_order": "ferromagnetic", "net_spin_moment_μB_per_formula_unit": 0.07, "largest_atomic_spin_moment_μB": 0.07}, "notes_on_the_results": {"notes": ["Relaxed CuF: space group F-43m, 2 atoms in the primitive cell, 13.57 Å³ per atom, 5.05 g/cm³", "Neighbours: Cu has 4 F at 2.07 Å [CuF₄ tetrahedron]. F has 4 Cu at 2.07 Å. The shortest Cu–Cu distance is 3.37 Å.", "Formation energy: −0.918 eV per atom, from fcc Cu (space group Fm-3m) and F₂ molecules.", "Magnetism: undecided, since the lowest states are too close to rank with confidence. The results here are for one of them, which is ferromagnetic, with a net moment of 0.07 μB per formula unit (μ₀M = 0.030 T). The moments within atomic spheres, whose radii are about 0.4 of each atom's shortest bond and so grow with it, are Cu 0.07 μB.", "This is the lowest state found from four collinear starts. On the structure relaxed from parallel spins, rougher runs with fewer k-points give the states these energies in meV per Cu: parallel, 0; no moments, +0.6. With each relaxed and with the full k-points, the best other state lies 0.6 meV per Cu higher.", "Band gap (SCAN): none, so it is a metal. The density of states at the Fermi level, averaged over about 0.1 eV, is 0.62 per eV per atom. Its spin polarisation is 69%, in favour of the minority spin."]}, "run_times": {"this_calculation": ["The learned potential PET-MAD, first guess at the structure, which DFT may not use (2 atoms): 13 s on 4 vCPUs (Intel Xeon).", "VASP, SCAN single point, 5 runs (light settings): from 24 s (2 atoms, 8×8×8 k-mesh) to 83 s (4 atoms, 256 k-points, spin-polarised) on 4 vCPUs (Intel Xeon), summing to 3.8 min.", "The learned potential PET-OMat, finite-difference Hessian to precondition DFT's relaxation, 3 runs (2 atoms): 11 to 15 s each on 4 vCPUs, summing to 39 s.", "VASP, SCAN relaxation, 2 runs (2 atoms, 3 steps): 3.1 min (16×16×16 k-mesh) and 3.5 min (12×12×12 k-mesh, spin-polarised) on 4 vCPUs (Intel Xeon).", "VASP, SCAN relaxation (2 atoms, 16×16×16 k-mesh, spin-polarised, 3 steps): 4.5 min on 16 vCPUs (AMD EPYC).", "VASP, SCAN single point with band energies (2 atoms, 16×16×16 k-mesh, bands at 145 k-points, spin-polarised): 3.6 min on 4 vCPUs (Intel Xeon).", "Together these used 2.2 vCPU-hours."]}}